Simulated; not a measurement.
{"formula": "HoCu4Al8", "space_group": "I4/mmm", "property": "Bader charges", "method": {"name": "r²SCAN, with Bader's analysis of the density", "program": "our DFT code", "known_error": "In our tests on ten compounds of lanthanides with 4f in the core, our DFT code's charge on the lanthanide was 0.03 to 0.08 e higher than VASP's, and no other element's differed by more."}, "notes": ["Sites are numbered by element in the order of the structure's list, and are given only where an element's atoms differ by 0.05 e or more.", "A Bader charge is not an oxidation state: in a salt it's usually smaller, and in an alloy it also counts how the atoms share the space.", "Our own script averages the atoms' charges, and gives any maximum of the density on a bond between two like atoms of a non-metal or metalloid to those atoms.", "Electrons between the atoms, as in an electride, count as an atom's unless the density has a maximum there.", "The remaining notes are on the crystal's structure and ground state.", "Ho is calculated as trivalent, with its 4f electrons held in the core, so their moment and levels are left out. Its PAW file is pslibrary's, regenerated with an added f projector that was set by agreement with VASP."], "structure": {"cell": {"a": 8.729, "c": 5.083}, "sites": [["Ho", "2a", 0, 0, 0], ["Cu", "8f", 0.25, 0.25, 0.25], ["Al", "8i", 0.3481, 0, 0], ["Al", "8j", 0.2812, 0.5, 0]], "relaxed_in": "r²SCAN", "starting_structure": "a calculated one from the Materials Project"}, "values": {"mean_charges_e": {"Ho": 1.37, "Cu": -1.51, "Al": 0.58}, "charges_of_unlike_sites_e": {"Al1": 0.49, "Al2": 0.67}, "mean_basin_volumes_Å3": {"Ho": 16.6, "Cu": 18.4, "Al": 12.9}}, "ground_state": {"method": "r²SCAN", "program": "our DFT code", "energy_above_hull_meV_per_atom": 0, "magnetic_order_without_4f_moments": "none"}, "run_times": {"this_property": ["Our DFT code, r²SCAN single point with Bader charges (13 atoms, 500 k-points): 53 s on 4 vCPUs (AMD EPYC)."]}}